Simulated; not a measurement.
{"formula": "CuRhAsO6", "space_group": "Cc", "property": "orbital make-up of the electronic states", "method": {"name": "r²SCAN+U (U = 3 eV on Cu), with Löwdin's projections of the states", "program": "our DFT code", "known_error": "In our tests on eleven compounds of Cr to Ni, VASP's U, which acts on other orbitals than our DFT code's, gave the d states 1 to 9 points more of the valence edge, in one made the lowest empty state another band's, and moved the d states' centre up by up to 0.4 eV and the anion's p down by up to 0.6 in the five where those were compared, while another choice of orbitals often changes a share by 10 to 60% of itself."}, "notes": ["Our DFT code projects the states on free atoms' orbitals, made orthogonal by Löwdin's method, and our own script averages over energy, so counts and shares are approximate.", "A shell's centre is the mean energy of the middle 80% of its filled states, over all its element's atoms, and its marks are the means around their 10% and 90% points. Its count includes its share of the bonds, so a formally empty shell has one too.", "What a shell has below the lowest energy that is counted, as in the 2s bands of N, O and F, is left out, so its count can be short.", "Energies are from the valence-band top, and states are counted down to −12 eV, or −17 for As 4s. A shell may have gaps between its marks, so its centre is a mean and needn't be a level. Weight in a distant band can pull a mark far out, and the centre too.", "The U lowers the filled states of the shell that it acts on and raises the empty ones, so these figures depend on its size.", "The shares of the highest filled and the lowest empty state are means over any states that are degenerate with them. Those within 0.3 eV can differ, since a flatter band nearby can outweigh that state.", "The rest of the states lies in shells that aren't named, such as most elements' outer s, or in no orbital, as between the atoms. Most metals' empty p shells aren't projected on, so their neighbours' counts and shares take in part of that weight.", "The remaining notes are on the crystal's structure and ground state.", "r²SCAN+U can choose the wrong magnetic order, or give one to a crystal that really has none.", "Where Cu is beyond divalent, the gap and the moments can be false: r²SCAN with a U gave both to LaCuO₃, whose films are paramagnetic metals (Wang et al., arXiv:2504.07369, 2025).", "With a U, an order of the d orbitals can distort a crystal far more than it really does."], "caution": "The crystal's structure or ground state is in some doubt; see the notes after the results.", "values": {"filled_shells": {"Cu 3d": {"electrons_per_atom": 9.1, "centre_eV": -3.95, "lower_mark_eV": -6.0, "upper_mark_eV": -2.0}, "Rh 4d": {"electrons_per_atom": 6.8, "centre_eV": -3.78, "lower_mark_eV": -7.1, "upper_mark_eV": -0.5}, "As 4s": {"electrons_per_atom": 0.7, "centre_eV": -9.85, "lower_mark_eV": -10.4, "upper_mark_eV": -4.7}, "As 4p": {"electrons_per_atom": 1.1, "centre_eV": -6.34, "lower_mark_eV": -7.5, "upper_mark_eV": -3.1}, "O 2p": {"electrons_per_atom": 4.9, "centre_eV": -3.73, "lower_mark_eV": -7.1, "upper_mark_eV": -1.1}}, "shares_within_0.3_eV_of_the_valence_band_top_percent": {"Rh 4d": 49, "O 2p": 44, "Cu 3d": 3, "As 4p": 1, "As 4s": 1, "the rest": 3}, "shares_within_0.3_eV_of_the_conduction_band_bottom_percent": {"O 2p": 56, "Rh 4d": 38, "Cu 3d": 3, "As 4p": 1, "As 4s": 1, "the rest": 2}, "shares_of_the_highest_filled_state_percent": {"Rh 4d": 48, "O 2p": 47, "Cu 3d": 1, "the rest": 3}, "shares_of_the_lowest_empty_state_percent": {"O 2p": 53, "Rh 4d": 39, "Cu 3d": 4, "As 4p": 1, "the rest": 2}}, "structure": {"cell": {"a": 5.064, "b": 8.394, "c": 8.772, "beta": 95.66}, "sites": [["Cu", "4a", 0, 0.0003, 0], ["Rh", "4a", 0.0012, 0.3373, 0.7512], ["As", "4a", 0.0008, 0.327, 0.2508], ["O", "4a", 0.123, 0.4898, 0.1359], ["O", "4a", 0.1496, 0.1769, 0.1342], ["O", "4a", 0.1766, 0.1716, 0.6367], ["O", "4a", 0.3227, 0.3263, 0.3667], ["O", "4a", 0.3495, 0.3229, 0.8684], ["O", "4a", 0.3768, 0.0111, 0.8656]], "relaxed_in": "r²SCAN+U (U = 3 eV on Cu)", "starting_structure": "a calculated one from the Alexandria database"}, "ground_state": {"method": "r²SCAN+U", "program": "our DFT code", "energy_above_hull_meV_per_atom": 106, "magnetic_order": "antiferromagnetic"}, "notes_on_the_results": {"notes": ["The remaining notes are on the crystal's structure and ground state.", "The crystal's structure is within 0.1 Å of space group C2/c.", "The crystal's relaxation began in space group P-31c with 18 atoms in the primitive cell, and didn't keep that symmetry.", "The electrons with a U may settle in several states, and this is the lowest that a search found in this cell.", "The crystal has moments on Rh, which has no U, and in our tests on such compounds so narrow a gap in r²SCAN+U was typically a seventh of HSE06's.", "The ground state leaves out spin–orbit coupling, which is strong on Rh, and can change or remove the moments, and with them the order and any gap."]}, "run_times": {"this_property": ["Our DFT code, r²SCAN+U single point with density of states (18 atoms, 196 k-points, 1,183-point k-mesh for the density of states, spin-polarised): 5.5 min on 16 vCPUs (AMD EPYC)."]}}